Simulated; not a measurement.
{"formula": "Gd3Fe5O12", "space_group": "Ia-3d", "property": "Mössbauer parameters", "of": {"nucleus": "57Fe"}, "method": {"name": "r²SCAN", "program": "dft", "known_error": ""}, "notes": ["The parameters are for atoms at rest. Velocities are for the γ ray of 14.41 keV. They are calculated without the U, on the structure and in the magnetic order that r²SCAN+U gave. The splitting has the sign of eQVzz, for the excited level's tabulated quadrupole moment Q of +160 mb (Stone, IAEA, INDC(NDS)-0833, 2021). A site's number counts its element's sites in the structure's order.", "The isomer shift is against α-iron, at room temperature, from the density at the nucleus by a straight line that is fitted to the measured shifts of 37 sites. It puts iron(III) oxides about 0.1 mm/s too high, and high-spin iron(II) salts as much too low. A negative field opposes the moment. The field isn't given as a value for a crystal with a gap, or with O, S, F, Cl or Br, since in high-spin iron(III) salts the functional gives only about 55% of the measured one, and in high-spin iron(II) salts the orbital and dipolar parts, which are left out, can cancel most of it.", "Spin–orbit coupling is left out, which can move the gradients at and beside Gd. In our tests it moved some heavy elements' by next to nothing, and Bi's in Bi₂Se₃ by over half.", "The gradients are those of the magnetic state, whose order, uneven filling of the orbitals or slight distortion can give a site a gradient or an asymmetry that the structure's symmetry forbids.", "The remaining notes are on the crystal's structure and ground state.", "In our tests on oxides, the gap in r²SCAN with a U missed measured ones by 0.5 eV on average, and was about as often too wide as too narrow.", "r²SCAN+U can choose the wrong magnetic order, or give one to a crystal that really has none."], "structure": {"cell": {"a": 12.48}, "sites": [["Gd", "24c", 0.125, 0, 0.25], ["Fe", "16a", 0, 0, 0], ["Fe", "24d", 0.375, 0, 0.25], ["O", "96h", 0.0278, 0.0556, 0.65]], "relaxed_in": "r²SCAN+U (U = 2.5 eV on Fe)", "starting_structure": "a measured one from the Crystallography Open Database"}, "values": {"sites": {"Fe1": {"isomer_shift_mm_per_s": 0.5, "quadrupole_splitting_mm_per_s": -0.34, "Vzz_1e21_V_per_m2": -2.07, "asymmetry": 0, "Vzz_axis": "along ⟨111⟩", "contact_hyperfine_field_T": null, "spin_moment_in_atomic_sphere_μB": 3.85}, "Fe2": {"isomer_shift_mm_per_s": 0.27, "quadrupole_splitting_mm_per_s": -0.75, "Vzz_1e21_V_per_m2": -4.52, "asymmetry": 0, "Vzz_axis": "along ⟨100⟩", "contact_hyperfine_field_T": null, "spin_moment_in_atomic_sphere_μB": 3.58}}, "mean_isomer_shift_mm_per_s": 0.36}, "ground_state": {"method": "r²SCAN+U", "program": "dft", "energy_above_hull_meV_per_atom": 0, "magnetic_order": "ferrimagnetic"}, "notes_on_the_results": {"notes": ["At Fe1 the calculation gives a contact hyperfine field of −30.8 T.", "At Fe2 the calculation gives a contact hyperfine field of −23.5 T.", "By Löwdin's projections, Fe1's d orbitals hold 5.85 electrons, and dxy + dx²−y² − (dxz + dyz)/2 − dz² is −0.02, with z along the axis of Vzz; Fe2's d orbitals hold 5.98 electrons, and dxy + dx²−y² − (dxz + dyz)/2 − dz² is −0.04, with z along the axis of Vzz. These counts move charge from anions to cations, so they compare only between sites with like neighbours, and to about 0.03 electron. A positive imbalance makes Vzz more positive, but uneven p orbitals, which aren't counted, often outweigh it."]}, "run_times": {"this_property": ["r²SCAN single point, 2 runs (80 atoms, spin-polarised): 24 s (3×3×3 k-mesh) and 29 s (4×4×4 k-mesh) on 16 vCPUs.", "r²SCAN single point with electric field gradients (80 atoms, 4×4×4 k-mesh, spin-polarised): 4.2 min on 16 vCPUs (Intel Xeon).", "r²SCAN single point (80 atoms, 4×4×4 k-mesh, spin-polarised): 6.2 min on 16 vCPUs (Intel Xeon).", "Together these used 3.0 vCPU-hours."]}}